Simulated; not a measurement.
{"material": "amorphous SiO₂/largely crystalline HfO₂ with an oxide layer of 75% Rb and 25% Nb", "family": "dipole layers between amorphous silica and largely crystalline hafnia", "design": {"dopant": "Nb", "codopant": "Rb", "share": 75}, "added_cations_1e14_per_cm2": {"Nb": 1.81, "Rb": 5.44}, "method": "Learned potentials made this structure. NEP89 quenched the two films, and PET-MAD relaxed them, and then, with every mass set to 25 u, melted the middle of the stack at 5000 K, held it at 3200 K for 4.5 ps, cooled it to 1400 K in 9 ps and then to 100 K, and relaxed it. r²SCAN at 500 eV (PAW, Γ point, dipole correction) then relaxed it for up to 12 steps, towards 0.12 eV/Å. Atoms tagged 0 stayed where the potentials put them, and those tagged 2 moved as one body. The undoped stacks' and crystalline oxides' values were calculated beforehand in the DFT code, with the same PAW files. A threshold shift is the vacuum step of a blank, which is the same stack with a layer of HfO₂, less this stack's.", "check_against_measurements": "This method missed its check: for six elements, differences between mean shifts were 0.32 V off, where 0.25 was allowed and predicting no change gives 0.44. That supports a large change's direction, and not its size. The other quantities are unchecked. No measured shift was compared for Nb. No measured shift was compared for Rb.", "limits": "There is no silicon channel, gate metal or fixed charge, and the layer was put at the interface by hand. The potentials have no explicit long-range electrostatics. PET-MAD's energies favour large dipoles more than r²SCAN's do, so it probably exaggerates differences between layers. The slab's free faces can set its gap. The melt's height is fixed by an assumed volume for each oxide, which the added thickness mostly repeats.", "note": "This is one small glass. Its step scatters from glass to glass by 0.6 to 1.2 V, depending on the layer, so only the mean of many is a prediction. A state's shares are as the DFT code divides it among the atoms, and another division would give other shares.", "zero_of_the_shifts": "The blank only adds HfO₂ to HfO₂, which should shift nothing, yet its vacuum step lies 0.26 ± 0.05 V from that of the stack with no layer, for an unknown cause. So the zero of these shifts is unsure by about that much, and those from the blank were mostly more negative than the measured ones.", "threshold_shift_of_all_cells_V": {"mean": -1.664, "standard_error": 0.115, "cells": 126, "mean_from_the_stack_with_no_layer": -1.396}, "r2SCAN": {"vacuum_step_hafnia_less_silica_eV": 0.725, "slab_gap_eV": 3.507, "highest_filled_state_shares": {"Si": 0.0, "O": 0.94, "Hf": 0.06, "Nb": 0.0, "Rb": 0.01}, "lowest_empty_state_shares": {"Si": 0.27, "O": 0.71, "Hf": 0.0, "Nb": 0.0, "Rb": 0.02}, "threshold_shift_V": -1.686, "largest_force_left_eV_per_angstrom": 0.401, "dopants": {"Nb": {"effective_coordination_number": 3.9, "oxygen_bond_angstrom": 1.868, "share_of_its_oxygens_on_Si": 0.12, "share_of_its_oxygens_on_Hf": 0.62}, "Rb": {"effective_coordination_number": 5.98, "oxygen_bond_angstrom": 2.872, "share_of_its_oxygens_on_Si": 0.67, "share_of_its_oxygens_on_Hf": 0.3}}, "Si_O_Si_bridges": 45, "oxygens_on_one_Si": 6, "O_O_bonds": 0}, "structure_from_the_learned_potentials": {"cell_angstrom": [10.5, 10.5, 29.0], "elements": "Si O Si O O Si Si O Si O O O O Si O Si O O O O Si O Si O O Si Si Si O O O O Si O O Si O O O Si O O O Si O Si O O O O O O O Si Si O O O O O O O Si Si Si O Si O O Si O O Hf Hf Hf Hf Hf O O O Hf Hf O Hf Hf O O O O O O Hf O O O O O O Hf Hf O Hf O O O O O O Hf O O O Hf O Hf O Hf Hf O O O O O Hf O Hf O O O O O Hf Hf O Hf Hf O O O O O O O O O Nb O Rb Rb O Rb O O Nb O O Rb O Rb Rb", "tags": "1111001010010000000001011110000101010010101000101011001100011111111100112221222221112211211212121111121211121212221211212212121212211221211121221111111111111111", "positions_angstrom": [[7.118, 4.78, 8.802], [2.691, 1.294, 11.887], [2.434, 1.198, 13.554], [3.248, 10.361, 14.083], [0.617, 8.298, 5.517], [5.634, 7.336, 8.198], [5.775, 4.65, 11.18], [6.863, 6.361, 8.647], [9.954, 0.213, 14.112], [8.092, 10.269, 7.593], [0.619, 5.64, 5.653], [5.073, 7.919, 9.567], [3.835, 1.949, 5.027], [0.667, 4.243, 6.483], [4.625, 6.351, 7.372], [8.202, 0.136, 5.999], [4.425, 3.103, 7.268], [7.179, 9.641, 5.187], [0.771, 4.534, 8.081], [8.822, 2.155, 8.227], [4.677, 1.736, 8.107], [5.827, 4.215, 9.599], [8.435, 2.931, 6.861], [2.357, 9.991, 9.882], [7.012, 3.772, 11.856], [3.045, 5.552, 11.222], [2.726, 1.079, 10.289], [1.352, 7.004, 6.113], [7.817, 1.752, 5.876], [5.42, 7.312, 5.025], [9.778, 3.491, 6.161], [10.24, 10.421, 10.126], [3.579, 0.453, 5.67], [9.285, 2.393, 11.127], [2.006, 3.444, 6.05], [5.171, 7.602, 11.189], [9.753, 10.49, 5.518], [1.272, 7.04, 7.746], [3.682, 7.006, 11.579], [5.799, 8.831, 5.592], [6.14, 6.227, 11.366], [2.869, 7.014, 5.564], [1.478, 1.607, 9.296], [7.788, 0.97, 8.642], [6.238, 1.427, 8.431], [0.658, 9.84, 6.015], [8.391, 4.539, 9.77], [2.009, 0.063, 5.46], [0.192, 6.19, 10.043], [0.725, 9.852, 7.624], [7.846, 0.502, 10.197], [9.125, 0.236, 12.585], [3.978, 0.544, 7.248], [3.627, 3.347, 5.872], [0.139, 5.942, 11.695], [0.82, 1.128, 13.805], [5.976, 8.555, 7.185], [4.214, 4.76, 5.274], [7.401, 4.099, 7.384], [1.67, 5.38, 12.059], [10.188, 7.252, 12.387], [4.069, 1.691, 9.633], [8.565, 3.835, 11.231], [1.258, 5.849, 8.882], [9.214, 0.783, 11.086], [4.211, 4.444, 11.598], [1.004, 0.03, 9.092], [9.583, 4.739, 12.059], [4.566, 9.791, 5.109], [4.319, 6.324, 5.769], [3.157, 2.433, 14.277], [2.674, 5.538, 9.627], [6.838, 4.471, 22.443], [9.425, 2.718, 23.541], [4.174, 9.72, 23.534], [2.356, 7.942, 18.436], [9.427, 9.717, 23.539], [8.278, 0.971, 23.967], [5.428, 6.219, 21.958], [2.707, 6.22, 22.154], [1.591, 4.471, 22.445], [5.367, 6.003, 19.865], [1.64, 2.592, 18.518], [0.096, 2.661, 19.884], [9.424, 6.216, 23.541], [5.469, 4.473, 23.918], [7.18, 1.694, 17.5], [1.285, 7.955, 20.269], [0.218, 7.973, 23.907], [2.778, 8.474, 16.545], [5.143, 4.557, 15.567], [1.591, 7.971, 22.438], [5.102, 7.784, 15.412], [8.277, 4.471, 23.969], [3.537, 0.916, 16.775], [0.218, 4.466, 23.915], [9.499, 1.041, 19.504], [1.42, 0.841, 20.393], [2.582, 0.741, 18.624], [3.821, 3.112, 16.091], [6.347, 9.583, 18.085], [6.84, 7.966, 22.439], [1.161, 9.76, 18.297], [2.704, 2.723, 22.158], [4.504, 3.279, 18.029], [2.474, 4.308, 16.648], [3.654, 9.337, 19.116], [0.18, 2.713, 21.959], [2.662, 4.545, 18.693], [7.959, 6.217, 22.147], [6.349, 7.941, 20.226], [5.425, 2.729, 21.958], [6.841, 0.971, 22.44], [2.704, 9.721, 22.146], [10.413, 9.821, 19.875], [5.467, 0.972, 23.906], [5.446, 2.784, 19.79], [4.125, 9.701, 15.754], [8.278, 7.963, 23.967], [1.221, 6.158, 18.286], [7.953, 2.722, 22.153], [3.028, 7.974, 23.965], [9.502, 4.245, 19.561], [4.175, 2.722, 23.544], [6.065, 10.403, 15.449], [1.588, 0.97, 22.44], [6.291, 6.449, 18.001], [3.028, 0.969, 23.965], [9.15, 8.226, 19.99], [0.176, 9.722, 21.954], [5.468, 7.971, 23.91], [5.441, 9.955, 19.815], [7.799, 7.97, 18.525], [3.027, 4.474, 23.975], [4.176, 6.221, 23.543], [10.298, 6.118, 19.721], [5.427, 9.716, 21.951], [6.598, 1.064, 20.338], [9.01, 6.45, 18.2], [6.643, 4.464, 20.231], [0.183, 6.216, 21.961], [1.384, 4.517, 20.33], [0.218, 0.966, 23.913], [7.95, 9.718, 22.157], [5.732, 8.803, 11.986], [7.546, 0.219, 16.59], [4.107, 4.374, 20.202], [7.83, 8.12, 13.619], [5.85, 0.922, 12.653], [4.165, 1.176, 19.774], [8.573, 3.94, 16.965], [3.731, 6.418, 18.727], [7.489, 6.19, 15.483], [5.84, 6.236, 16.113], [8.846, 0.863, 15.17], [10.302, 9.252, 14.49], [1.998, 8.032, 13.52], [8.674, 9.256, 17.245], [10.357, 7.035, 15.885], [8.565, 8.06, 10.129]]}, "structure_after_r2SCAN": {"cell_angstrom": [10.5, 10.5, 29.0], "elements": "Si O Si O O Si Si O Si O O O O Si O Si O O O O Si O Si O O Si Si Si O O O O Si O O Si O O O Si O O O Si O Si O O O O O O O Si Si O O O O O O O Si Si Si O Si O O Si O O Hf Hf Hf Hf Hf O O O Hf Hf O Hf Hf O O O O O O Hf O O O O O O Hf Hf O Hf O O O O O O Hf O O O Hf O Hf O Hf Hf O O O O O Hf O Hf O O O O O Hf Hf O Hf Hf O O O O O O O O O Nb O Rb Rb O Rb O O Nb O O Rb O Rb Rb", "tags": "1111001010010000000001011110000101010010101000101011001100011111111100112221222221112211211212121111121211121212221211212212121212211221211121221111111111111111", "positions_angstrom": [[7.127, 4.787, 8.808], [2.495, 1.529, 11.734], [2.384, 1.522, 13.419], [3.366, 10.827, 13.921], [0.617, 8.298, 5.517], [5.634, 7.336, 8.198], [5.784, 4.725, 11.19], [6.863, 6.361, 8.647], [9.93, 0.48, 14.136], [8.092, 10.269, 7.593], [0.619, 5.64, 5.653], [5.003, 7.916, 9.524], [3.835, 1.949, 5.027], [0.667, 4.243, 6.483], [4.625, 6.351, 7.372], [8.202, 0.136, 5.999], [4.425, 3.103, 7.268], [7.179, 9.641, 5.187], [0.771, 4.534, 8.081], [8.822, 2.155, 8.227], [4.677, 1.736, 8.107], [5.848, 4.224, 9.62], [8.435, 2.931, 6.861], [2.328, 10.088, 9.871], [7.038, 3.878, 11.869], [3.048, 5.615, 11.253], [2.655, 1.201, 10.194], [1.352, 7.004, 6.113], [7.817, 1.752, 5.876], [5.42, 7.312, 5.025], [9.778, 3.491, 6.161], [10.231, 10.515, 10.097], [3.579, 0.453, 5.67], [9.3, 2.493, 11.085], [2.006, 3.444, 6.05], [5.147, 7.665, 11.152], [9.753, 10.49, 5.518], [1.272, 7.04, 7.746], [3.674, 7.078, 11.594], [5.799, 8.831, 5.592], [6.128, 6.306, 11.328], [2.869, 7.014, 5.564], [1.46, 1.658, 9.115], [7.788, 0.97, 8.642], [6.238, 1.427, 8.431], [0.658, 9.84, 6.015], [8.413, 4.592, 9.76], [2.009, 0.063, 5.46], [0.189, 6.236, 10.042], [0.725, 9.852, 7.624], [7.854, 0.557, 10.206], [9.159, 0.37, 12.572], [3.978, 0.544, 7.248], [3.627, 3.347, 5.872], [0.165, 6.04, 11.706], [0.801, 1.322, 13.762], [5.976, 8.555, 7.185], [4.214, 4.76, 5.274], [7.401, 4.099, 7.384], [1.671, 5.456, 12.077], [10.232, 7.375, 12.372], [4.051, 1.75, 9.609], [8.584, 3.931, 11.241], [1.255, 5.856, 8.894], [9.226, 0.885, 11.077], [4.224, 4.513, 11.598], [0.982, 0.078, 9.057], [9.589, 4.849, 12.071], [4.566, 9.791, 5.109], [4.319, 6.324, 5.769], [2.937, 2.936, 13.909], [2.666, 5.562, 9.652], [6.466, 5.097, 21.929], [9.053, 3.344, 23.027], [3.802, 10.346, 23.02], [2.003, 8.569, 17.943], [9.055, 10.344, 23.025], [7.906, 1.598, 23.453], [5.056, 6.845, 21.444], [2.335, 6.846, 21.64], [1.219, 5.097, 21.931], [4.995, 6.601, 19.382], [1.312, 3.228, 18.02], [-0.247, 3.304, 19.387], [9.052, 6.843, 23.027], [5.097, 5.1, 23.404], [6.801, 2.425, 17.05], [0.906, 8.572, 19.75], [-0.154, 8.599, 23.393], [2.717, 9.047, 16.149], [4.782, 5.155, 14.966], [1.219, 8.597, 21.924], [5.068, 8.336, 15.025], [7.905, 5.097, 23.455], [3.354, 1.548, 16.422], [-0.154, 5.092, 23.401], [9.133, 1.713, 19.022], [1.02, 1.439, 19.869], [2.205, 1.358, 18.156], [3.535, 3.734, 15.666], [5.717, 10.218, 17.376], [6.468, 8.592, 21.925], [0.803, 10.365, 17.772], [2.332, 3.349, 21.644], [4.26, 4.013, 17.537], [2.153, 4.943, 16.144], [3.243, 9.978, 18.737], [-0.192, 3.339, 21.445], [2.322, 5.194, 18.201], [7.587, 6.843, 21.633], [5.987, 8.597, 19.696], [5.053, 3.355, 21.444], [6.469, 1.597, 21.926], [2.332, 10.348, 21.632], [9.976, 10.428, 19.307], [5.095, 1.598, 23.392], [5.127, 3.406, 19.288], [4.236, 10.26, 15.73], [7.906, 8.59, 23.453], [0.907, 6.777, 17.78], [7.581, 3.349, 21.639], [2.656, 8.601, 23.45], [9.167, 4.895, 19.048], [3.803, 3.348, 23.03], [6.099, 11.002, 14.965], [1.216, 1.597, 21.926], [5.992, 6.997, 17.551], [2.656, 1.595, 23.451], [8.802, 8.685, 19.645], [-0.196, 10.348, 21.44], [5.096, 8.597, 23.396], [5.039, 10.586, 19.32], [7.494, 8.507, 18.143], [2.655, 5.1, 23.461], [3.804, 6.847, 23.029], [9.986, 6.766, 19.246], [5.055, 10.343, 21.437], [6.243, 1.652, 19.8], [8.74, 7.122, 17.645], [6.293, 5.082, 19.738], [-0.189, 6.842, 21.446], [1.037, 5.165, 19.822], [-0.154, 1.592, 23.399], [7.578, 10.344, 21.643], [5.758, 8.92, 11.821], [7.34, 0.91, 16.307], [3.75, 4.983, 19.715], [7.693, 8.669, 13.625], [5.645, 1.088, 12.298], [3.811, 1.828, 19.272], [8.443, 4.44, 16.455], [3.386, 7.06, 18.273], [7.268, 6.531, 15.07], [5.616, 6.701, 15.666], [8.853, 1.343, 15.057], [10.154, 9.516, 14.615], [2.049, 8.521, 13.413], [8.376, 10.129, 17.389], [10.289, 6.915, 15.268], [8.503, 8.104, 10.271]]}, "run_times": ["melt and quench of 2 cells with the learned potential PET-MAD, 64 runs (160 atoms): 2,134 to 6,205 s each on 4 vCPUs (AMD EPYC, Intel Xeon).", "r²SCAN relaxation, 126 runs (160 atoms): 122 to 906 s each on 16 vCPUs (AMD EPYC, Intel Xeon).", "HSE06 single point, 4 runs (160 atoms): 405 to 897 s each on 16 vCPUs (AMD EPYC, Intel Xeon)."]}